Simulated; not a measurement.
{"formula": "Cs2MgH4", "space_group": "I4/mmm", "property": "dielectric response", "method": {"name": "r²SCAN perturbation theory, at 0 K", "program": "dft", "known_error": "In our tests against measurements, in r²SCAN, electronic permittivities of main-group and closed-shell compounds were typically 4% too high (65 crystals), and static ones under 20 were 4% off (85, mostly measured at room temperature)."}, "notes": ["The indices and the reflectance, at normal incidence, hold well below the gap and above the vibrations, and the polarisability is by Clausius and Mossotti's relation. A single permittivity is a mean over directions, and the single index and the reflectance follow from the mean electronic permittivity. The principal indices are listed lowest first, and the birefringence is their spread.", "Tensors have x along a and y in the plane of a and b, and a Born tensor is that of the atom at its site's listed position, with a row for each direction of the field. An element's sites are numbered in the structure's order.", "The listed frequencies are harmonic, at Γ and transverse, with each degenerate set given once. Stability away from Γ wasn't calculated.", "The remaining notes are on the crystal's structure and ground state.", "The measured crystal that matches it was made under high pressure, and may be only metastable at normal pressure.", "The gap in r²SCAN is typically 20 to 30% too narrow, by our tests."], "structure": {"cell": {"a": 4.291, "c": 14.844}, "sites": [["Cs", "4e", 0, 0, 0.3535], ["Mg", "2a", 0, 0, 0], ["H", "4c", 0, 0.5, 0], ["H", "4e", 0, 0, 0.1305]], "relaxed_in": "r²SCAN", "starting_structure": "a measured one, of the deuterated compound, from the Crystallography Open Database"}, "values": {"static_permittivity": 9.17, "electronic_permittivity": 3.38, "ionic_permittivity": 5.79, "refractive_index": 1.84, "principal_refractive_indices": [1.8, 1.857, 1.857], "birefringence": 0.057, "reflectance_below_the_gap": 0.087, "electronic_polarisability_Å3_per_formula_unit": 14.4, "static_permittivity_tensor": [[10.7, 0, 0], [0, 10.7, 0], [0, 0, 6.08]], "electronic_permittivity_tensor": [[3.45, 0, 0], [0, 3.45, 0], [0, 0, 3.24]], "born_charges_e": [{"site": "Cs", "mean": 1.12, "tensor": [[1.12, 0, 0], [0, 1.12, 0], [0, 0, 1.1]]}, {"site": "Mg", "mean": 1.85, "tensor": [[2.02, 0, 0], [0, 2.02, 0], [0, 0, 1.49]]}, {"site": "H1", "mean": -1.02, "tensor": [[-0.94, 0, 0], [0, -1.3, 0], [0, 0, -0.81]]}, {"site": "H2", "mean": -1.02, "tensor": [[-1.01, 0, 0], [0, -1.01, 0], [0, 0, -1.03]]}], "infrared_active_frequencies_cm-1": [151, 183, 500, 649, 785, 914, 1014], "permittivity_that_each_adds": [0.29, 0.34, 4.53, 0.02, 0.51, 0.0, 0.1], "other_optical_frequencies_cm-1": [61, 80, 654, 728, 1051], "highest_polar_longitudinal_frequency_cm-1": 1101}, "ground_state": {"method": "r²SCAN", "program": "dft", "energy_above_hull_meV_per_atom": 6, "magnetic_order": "none"}, "notes_on_the_results": {"notes": ["Of the 5.79 that the ions add to the mean permittivity, 4.53 comes from the vibration at 500 cm⁻¹ (kinetic energy 98% H) and 0.51 from that at 785 cm⁻¹ (92% H). The lowest vibration that adds 0.1 or more is at 151 cm⁻¹ (90% Mg), and adds 0.29. The polar vibrations' mean frequency, weighted by what each adds and taken over inverse squares, is 371 cm⁻¹.", "The lowest optical vibration's kinetic energy is 100% Cs, and the highest one's 100% H.", "The structure's symmetry forbids piezoelectricity."]}, "run_times": {"this_property": ["r²SCAN DFPT Γ-point phonons, permittivity and Born charges with their ground state (7 atoms, 64 k-points, further k-points of its own for the field's response): 32 s on 4 vCPUs (Intel Xeon)."]}}